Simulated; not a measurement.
{"formula": "Li2ScNpCl8", "space_group": "P2/m", "property": "band gap", "method": {"name": "HSE06, without phonons or spin–orbit coupling", "program": "dft", "known_error": "We have no test on such magnets, and in our tests on four magnetic dioxides of actinides HSE06 missed the measured gap by 0.3 eV on average."}, "notes": ["Spin–orbit coupling, which is left out, splits a partly filled f shell, and may change this gap markedly.", "Coordinates of k are in the reciprocal axes of the conventional cell.", "The remaining notes are on the crystal's structure and ground state.", "A partly filled 5f shell has several states in r²SCAN, and a calculation can end in one that is up to 0.1 eV per atom above the lowest, with another gap and another ranking of the magnetic orders.", "The ground state's moments on neptunium are the spins alone, without the orbital moments that spin–orbit coupling brings. The real moments on neptunium, and their order, may be quite different, or they may vanish.", "r²SCAN puts the filled 5f levels of neptunium too high and the empty ones too low, so the real gap may be much wider than r²SCAN's, as it was by 1.5 to 2 eV in our tests of three dioxides.", "r²SCAN+rVV10 can choose the wrong magnetic order, or give one to a crystal that really has none."], "caution": "The crystal's structure or ground state is in some doubt; see the notes after the results.", "structure": {"cell": {"a": 5.922, "b": 7.833, "c": 6.178, "beta": 91.76}, "sites": [["Li", "2i", 0, 0.2402, 0], ["Sc", "1g", 0.5, 0, 0.5], ["Np", "1h", 0.5, 0.5, 0.5], ["Cl", "2m", 0.2386, 0, 0.1805], ["Cl", "2n", 0.2208, 0.5, 0.1504], ["Cl", "4o", 0.2653, 0.2286, 0.6672]], "relaxed_in": "r²SCAN+rVV10", "starting_structure": "a calculated one from the Alexandria database"}, "values": {"band_gap_eV": 2.69, "gap_type": "direct", "valence_top_at": "Γ", "conduction_bottom_at": "Γ", "least_direct_gap_eV": 2.69, "band_gap_with_spin_orbit_eV": null}, "ground_state": {"method": "r²SCAN+rVV10", "program": "dft", "energy_above_hull_meV_per_atom": 72, "band_gap_eV": 1.28, "band_gap_with_spin_orbit_eV": 1.02, "magnetic_order": "ferromagnetic", "kind_of_order_is_decided_in_this_method": false}, "notes_on_the_results": {"notes": ["Both edges belong to the majority spin.", "The valence bands are as high at the zone-boundary point k = (0, 0.5, 0), to within 0.01 eV.", "HSE06 with spin–orbit coupling isn't set up here for magnets. The change that the coupling makes in r²SCAN+rVV10 would leave a gap of 2.43 eV, but what it does to this partly filled shell there needn't hold in HSE06.", "The remaining notes are on the crystal's structure and ground state.", "The magnetic order is undecided, since the lowest states are too close to rank with confidence.", "The gap depends on the order: in r²SCAN+rVV10 and on the same k-points, another state, with opposed spins and no net moment, has a gap that is 0.16 eV wider.", "A run with spin–orbit coupling can settle in several states, so it was started both afresh and from the saved density of a run without the coupling. The start from the density gives the values with the coupling, since it ended 51 meV per Np atom below the fresh start, which had a gap of 1.09 eV. These starts can't rule out a still lower state. Each run that read the density was on the DFT code, and its time includes a repeat of the run that saved it."]}, "run_times": {"this_property": ["HSE06 single point with band energies, 2 runs (12 atoms, 36 k-points, bands at 8 k-points, spin-polarised): 5.2 to 7.2 min each on 16 vCPUs (Intel Xeon).", "PBEsol+U single point, 3 runs (12 atoms, 8 k-points, spin-polarised): 4 to 23 s each on 4 vCPUs (AMD EPYC), summing to 39 s.", "PBEsol+U search for the lowest filling of the orbitals (12 atoms, 8 k-points, spin-polarised, light settings): 22 s on 4 vCPUs (AMD EPYC).", "Together these used 3.4 vCPU-hours."]}}